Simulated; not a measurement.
{"formula": "Ti2Ta4Al3C3", "space_group": "C2/c", "property": "relaxed structure and formation energy", "method": {"name": "r²SCAN", "program": "dft", "known_error": "On alloys and other crystals with few anions or none in our tests, it missed measured formation enthalpies by 0.05 eV per atom and volumes by 1.5% on average. Its competing phases and elements may have used any of our builds. Put on one zero, their energies agreed within 0.13 meV per atom in nine of ten, but about one magnetic run in fifty ended in another state."}, "notes": ["A learned potential took the relaxation's first steps, and DFT finished it. No distortion of lower symmetry was looked for, except any that an order of spins or orbitals brings, so the crystal may be unstable against one.", "The values with spin–orbit coupling rest on a further run, with no atom moved. All the others leave it out.", "The hull is built from a list of measured and predicted phases of these elements, in the same method. Most of those were relaxed by a learned potential and then loosely by DFT, which in a few left the potential's cell as it was.", "In our tests the cohesive energies of 22 transition metals missed by 0.4 eV per atom on average, and a compound carries its elements' errors in proportion.", "The states at the Fermi level are averaged over about 0.1 eV.", "A label such as Ta1 counts that element's sites, in the structure's order.", "The formation energy is relative to ω-Ti (lower in r²SCAN than its usual form), bcc Ta, fcc Al and graphite.", "Our list of phases has no other structure of this formula, so none was compared."], "structure": {"cell": {"a": 9.193, "b": 5.306, "c": 14.201, "beta": 102.46}, "sites": [["Ti", "8f", 0.0534, 0.0829, 0.9125], ["Ta", "8f", 0.1128, 0.4147, 0.0888], ["Ta", "8f", 0.2213, 0.4172, 0.4112], ["Al", "4e", 0, 0.5886, 0.25], ["Al", "8f", 0.164, 0.0805, 0.2503], ["C", "4c", 0.25, 0.25, 0], ["C", "8f", 0.0828, 0.2484, 0.5]], "relaxed_in": "r²SCAN", "before_relaxation": {"source": "a calculated one from the Open Quantum Materials Database", "space_group": "C2/c", "cell": {"a": 9.236, "b": 5.337, "c": 14.219, "beta": 102.51}, "sites": [["Ti", "8f", 0.0533, 0.0825, 0.9123], ["Ta", "8f", 0.1129, 0.4148, 0.0888], ["Ta", "8f", 0.2214, 0.4176, 0.4112], ["Al", "4e", 0, 0.5909, 0.25], ["Al", "8f", 0.1638, 0.0815, 0.2503], ["C", "4c", 0.25, 0.25, 0], ["C", "8f", 0.0829, 0.2488, 0.5]]}}, "values": {"formation_energy_eV_per_atom": -0.696, "energy_above_hull_meV_per_atom": 0, "cohesive_energy_eV_per_atom": 6.93, "band_gap_eV": 0.0, "states_at_fermi_level_per_eV_per_atom": 0.32, "unenhanced_sommerfeld_coefficient_mJ_per_K2_per_mol_of_atoms": 0.75, "density_g_per_cm3": 9.2, "volume_Å3_per_atom": 14.09, "magnetic_order": "none", "formation_energy_with_spin_orbit_eV_per_atom": -0.698, "band_gap_with_spin_orbit_eV": 0.0, "states_at_fermi_level_with_spin_orbit_per_eV_per_atom": 0.32, "dimensions_of_bonding": 3, "is_polar": false, "nearest_neighbours_Å": {"Ti–C": 2.13, "Ta–C": 2.15, "Ti–Al": 2.85}, "neighbours": {"Ti": "3 C (1 at 2.13, 1 at 2.14 and 1 at 2.15 Å), 3 Al at 2.85 Å, 1 Ti at 3.00 Å and 8 Ta at 3.01 to 3.07 Å", "Ta1 and Ta2": "3 C at 2.15 to 2.17 Å, 3 Al at 2.86 Å, 4 Ti at 3.01 to 3.07 Å and 5 Ta at 3.04 to 3.07 Å", "Al1 and Al2": "2 Ti at 2.85 Å, 4 Ta at 2.86 Å and 6 Al at 3.01 to 3.09 Å [anticuboctahedron]", "C1": "2 Ti at 2.15 Å and 4 Ta at 2.15 Å [CTi₂Ta₄ octahedron]", "C2": "2 Ti at 2.13 and 2.14 Å and 4 Ta (2 at 2.15 and 2 at 2.17 Å) [CTi₂Ta₄ octahedron]"}, "lowest_mixture_of_other_formulas": [{"formula": "TiTaAlC", "space_group": "P6_3mc", "share_of_atoms": 0.5, "formation_energy_eV_per_atom": -0.733, "structure_is_from": "OQMD"}, {"formula": "TiTa2C2", "space_group": "R-3m", "share_of_atoms": 0.208, "formation_energy_eV_per_atom": -0.853, "structure_is_from": "our own calculations"}, {"formula": "TaAl3", "space_group": "I4/mmm", "share_of_atoms": 0.167, "formation_energy_eV_per_atom": -0.369, "structure_is_from": "the Materials Project"}, {"formula": "Ta2C", "space_group": "P-3m1", "share_of_atoms": 0.125, "formation_energy_eV_per_atom": -0.698, "structure_is_from": "the Materials Project"}], "energy_above_that_mixture_meV_per_atom": -3}, "notes_on_the_results": {"notes": ["Through its 3 C, Ti shares edges with 1 Ti and 2 Ta, and corners with 1 Ti (Ti–C–Ti 180°) and 8 Ta. Through its 3 C, each Ta shares edges with 1 Ti and 2 Ta, and corners with 4 Ti and 5 Ta (Ta–C–Ta 90 to 180°). That count leaves out Al.", "The relaxed crystal is itself among the listed phases, one from OQMD.", "No lower state came from starting with parallel or opposed spins."]}, "run_times": {"relaxation_and_ground_state": ["The learned potential PET-MAD, first guess at the structure, which DFT may not use (24 atoms): 13 s on 4 vCPUs (AMD EPYC).", "r²SCAN single point, 13 runs: from 8 s (24 atoms, 98 k-points, light settings) to 37 s (48 atoms, 60 k-points, spin-polarised, light settings) on 16 vCPUs (AMD EPYC), summing to 3.7 min.", "r²SCAN relaxation (24 atoms, 120 k-points, 6 steps): 25 s on 16 vCPUs (AMD EPYC).", "r²SCAN single point with band energies (24 atoms, 160 k-points, bands at 215 k-points): 31 s on 16 vCPUs (AMD EPYC).", "r²SCAN single point with density of states (24 atoms, 60 k-points, 480-point k-mesh for the density of states): 28 s on 16 vCPUs (AMD EPYC).", "r²SCAN+SOC single point with density of states (24 atoms, 60 k-points, 480-point k-mesh for the density of states): 81 s on 16 vCPUs (AMD EPYC).", "Together these used 1.7 vCPU-hours."]}}